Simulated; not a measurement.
{"formula": "Ba3In2GeSi", "space_group": "Imm2", "property": "optical response and colour of a metal", "method": {"name": "r²SCAN", "program": "dft", "known_error": "In our tests on 21 metals, its reflectance near 633 nm missed the measured one by 4 percentage points in the median, but by 19 to 28 in copper, TiN and AuAl₂, and in an earlier test by 38 in VN."}, "notes": ["The spectrum is that of independent particles, without local fields or spin–orbit coupling. The free electrons' damping isn't calculated, but taken as 0.1 eV. The transitions between bands are smeared by 0.1 eV, and their lifetimes, which would smooth peaks and dips, are left out.", "A reflectance is a flat surface's at normal incidence, and the colour is that of its mirror reflection in daylight. They and ε are means over polarisations. The film is free-standing and has that mean ε, and the sunlight is AM1.5G. The sphere is far smaller than the wavelength, and a value for a range is a mean over photon energy.", "The lowest plasmon is taken as the first energy at which ε₁ rises through zero with an ε₂ under 2, or under 5 if that zero is sharp. The strongest peak of energy loss can lie far higher. Over 8 eV ε₁ often grazes zero, so the plasmon can be many eV wide, and another zero could have counted. Its energy hasn't been tested against measurement."], "structure": {"cell": {"a": 4.492, "b": 5.172, "c": 20.706}, "sites": [["Ba", "2a", 0, 0, 0], ["Ba", "2a", 0, 0, 0.3715], ["Ba", "2b", 0, 0.5, 0.685], ["In", "2b", 0, 0.5, 0.1172], ["In", "2b", 0, 0.5, 0.2528], ["Ge", "2a", 0, 0, 0.8282], ["Si", "2a", 0, 0, 0.545]], "relaxed_in": "r²SCAN", "starting_structure": "a calculated one from the Open Quantum Materials Database"}, "values": {"unscreened_plasma_energy_of_free_electrons_eV": 2.06, "least_unscreened_plasma_energy_over_polarisations_eV": 0.66, "polarisation_of_plasmon_and_onset": "along a", "lowest_plasmon_eV": 10.19, "interband_onset_eV": 0.33, "reflectance_percent": {"450 nm": 46, "550 nm": 43, "633 nm": 42, "650 nm": 43}, "permittivity_at_633_nm": {"ε1": 8.7, "ε2": 15}, "interband_ε2": {"0.5 eV": 7.8, "0.75 eV": 8.6, "1 eV": 11, "1.25 eV": 13, "1.5 eV": 12, "2 eV": 14, "3 eV": 12, "5 eV": 5.4}, "colour_CIELAB": {"L*": 72, "a*": 0, "b*": -3, "C*": 3}, "sunlight_absorbed_by_an_opaque_piece_percent": 58, "daylight_through_a_10_nm_film_percent": 29, "width_of_hyperbolic_range_eV": 0.22, "absorption_of_a_small_sphere_in_water_um2_per_um3": {"400 to 700 nm": 13, "700 to 1350 nm": 4.5}, "mean_interband_ε2_from_800_to_2500_nm": 10}, "ground_state": {"method": "r²SCAN", "program": "dft", "energy_above_hull_meV_per_atom": 47, "magnetic_order": "none"}, "notes_on_the_results": {"notes": ["The free electrons' plasma energy is 2.06 eV (2.9 along a, 2.0 along b and 0.7 along c). The plasmon is given for light polarised along a, where the crystal conducts best. That polarisation's ε₁ first rises through zero at 0.59 eV, but with an ε₂ of 5.8 that is too damped to count as a plasmon. The lowest zero that is sharp, or has little loss, is the plasmon at 10.19 eV.", "Up to 8 eV, the mean ε₂ of the transitions between bands has a local peak of 15 at 2.3 eV. For light polarised along a, the ε₂ of the transitions between bands first reaches 1 at 0.33 eV. A clear window, in which it stays under 1 just above the plasmon, is looked for only where the plasmon lies under 5 eV.", "At 633 nm, by axis, ε is 12 + 19i along a, 8.2 + 8.0i along b and 6.3 + 17i along c. Depending on the polarisation, it reflects 48% along a, 33% along b and 46% along c, a contrast of 15 points.", "The absorption of a small sphere of it in water has no strong, clear peak between 0.5 and 5 eV, but rises to 93 μm² per μm³ by 5 eV. The sphere's plasmon needs ε₁ near −3.5 and a small ε₂.", "From 0.3 eV, the lowest energy that is looked at, to 0.52 eV the crystal is hyperbolic: ε₁ is negative for one polarisation and positive for another, and in both larger in size than ε₂. The loss matters least at 0.33 eV, where ε is −48 + 22i along a, −16 + 32i along b and 27 + 6.7i along c. Its upper end is set by the negative ε₁, and just beyond it ε is −6.6 + 6.9i along a."]}, "run_times": {"this_property": ["r²SCAN single point with independent-particle optics (7 atoms, 336 k-points, 84-point k-mesh for the optics, 118 bands, k·p interpolation between the k-points): 2.0 min on 4 vCPUs (AMD EPYC)."]}}